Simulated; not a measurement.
{"step": "HCO* → CO* + H*", "face": "RuAl(100)", "about": "Part of a network of reactions for the thermal atomic layer deposition of RuAl on itself. The slab was cut from the crystal at rev-vdW-DF2's lattice (a = 2.993 Å), and is 8.8 Å thick, with its lowest 57% of atoms held and Al outermost. In rev-vdW-DF2 it had the lowest surface energy of 8 endings of 5 low-index faces that aren't polar, each in its smallest cell, at chemical potentials midway between those of the film's equilibria with its two neighbouring solids. In rev-vdW-DF2's tests of this slab with Cl, CO and an adatom, a finer k-mesh than the energies' moved an energy of adsorption by up to 0.02 eV (0.9%), a wider cell (where the site was the same) by 0.02 eV (0.9%), and more held layers by 0.02 eV (1.2%), where the percentages are of those energies' mean size.", "method": "Plane-wave PAW DFT in our DFT code. rev-vdW-DF2 made the structures and vibrations, from starts that learned potentials proposed, and r²SCAN+rVV10, optB88-vdW and RPBE are single points on those structures. optB88-vdW is close kin to rev-vdW-DF2, so their agreement shows little, and RPBE has no dispersion, so it binds large fragments too weakly. A star marks what is adsorbed. Each fragment is alone in its cell on a clean face, where a film that grows is crowded and rough. Energies are electronic, with no zero-point energy unless they say so. The slab is Al48Ru36, with its lowest 48 atoms held, in a cell of 1.07 nm² by 25 Å, with a dipole correction. Its k-mesh is 2×2 shifted for structures and 3×3 for energies, which are extrapolated from a Gaussian smearing of 0.2 eV. Each energy had a search for lower electronic states. rev-vdW-DF2's also tested for a magnet, and the other methods have spin only where it found one. Wavenumbers are with the slab held still, so by the reduced mass the stretch of a bond to one of its atoms is too low, by up to about half where that atom is much the lighter. Reactants and products are each at their lowest found, and apart, from runs that aren't among those timed here. Atoms count as bonded within 1.22 times the sum of their covalent radii plus 0.1 Å, and hollows of different stacking aren't told apart.", "search": "The learned potential PET-MAD began 18 scans and 40 guesses with the bonds half made, and refined the lowest, which it also tried at 24 other places. Another learned potential climbed from 32 copies of the lowest tops. DFT tried 3 of the lowest paths, and a lower one may exist. Moves between sites and conformers are taken to be faster than the step. One calculator jumped between all these structures, which is the likely cause of any warning on its trajectory's energy.", "known_errors": ["Against 15 barriers of small molecules on Ru, Rh, Ir and NiAl, derived from measurements (three are those of functionals that match molecular beams, one of them RPBE), the mean absolute error was 0.41 eV (46% of the mean size) in rev-vdW-DF2, 0.50 (55%) in r²SCAN+rVV10, 0.35 (39%) in optB88-vdW and 0.16 (18%) in RPBE. On average rev-vdW-DF2 put the 7 from the gas 0.56 eV (77%) too low, the 5 splittings on the surface 0.29 eV (31%) too low and the 3 recombinations 0.28 eV (22%) too high. In rev-vdW-DF2, 29 differences between them of over 0.2 eV (0.87 on average) were 58% off, and 86% had the right sign. So rev-vdW-DF2 missed our pass mark (0.2 eV and 25%, with differences under 50% off and 85% right in sign). RPBE met it. Trends between faces are barely tested. No measured case had a halogen, a precursor or a large ligand, or was on Mo or a silicide.", "A random 162 steps were searched again on PET-MAD alone, about three times as hard and from another seed. In rev-vdW-DF2 its top was over 0.1 eV lower (about 14% of a typical barrier) in 24, and that much higher in 11. Only 10 of the lower ones were converged saddles that lead to the products, and those were at most 0.5 eV lower.", "As a test of the program alone, VASP made r²SCAN+rVV10 single points on the same structures for 1099 steps of smaller fragments without spin. Its barriers differed from our DFT code's by a mean 0.004 eV (0.6% of their mean size), and by at most 0.03."], "outcome": "The top is a saddle that was converged on DFT's forces, with a negative curvature along its mode. DFT relaxations from its two sides gave the structures before and after it. Those could stop at 0.05 eV/Å, so either may be a shelf and no true minimum.", "top_above_the_reactants_eV": {"rev-vdW-DF2": 0.72, "r²SCAN+rVV10": 0.71, "optB88-vdW": 0.77, "RPBE": 0.41, "range": "0.36 eV, 55% of their mean size (0.06 eV without RPBE)"}, "reaction_energy_eV": {"rev-vdW-DF2": 0.49, "r²SCAN+rVV10": 0.51, "optB88-vdW": 0.5, "RPBE": 0.13, "range": "0.38 eV, 93% of their mean size (0.02 eV without RPBE)", "signs": "agree"}, "rates": {"about": "By transition-state theory, at kT/h over the highest in free energy of the top and the two sides, with no tunnelling, diffusion or count of equivalent paths. Where two fragments meet, a constant is per site, and is to be multiplied by both coverages. The adsorbate's atoms vibrate harmonically on a rigid slab, with imaginary modes and those under 50 cm⁻¹ raised to that, which understates the entropy of what is loosely bound.", "°C": [200, 300, 400], "forward": {"rev-vdW-DF2_zero_point_change_to_the_top_eV": -0.14, "rev-vdW-DF2_prefactor_over_the_top_at_300_°C_per_s": "1.2e+14", "log10_rate_constant_per_s": {"rev-vdW-DF2": [7.7, 8.9, 9.8], "r²SCAN+rVV10": [7.9, 9.0, 9.9], "optB88-vdW": [7.2, 8.5, 9.4], "RPBE": [11.1, 11.7, 12.1], "range": [3.9, 3.2, 2.7], "range_without_RPBE": [0.7, 0.5, 0.5]}}, "backward": {"rev-vdW-DF2_zero_point_change_to_the_top_eV": -0.03, "rev-vdW-DF2_prefactor_over_the_top_at_300_°C_per_s": "2.7e+12", "log10_rate_constant_per_s": {"rev-vdW-DF2": [10.3, 10.7, 11.0], "r²SCAN+rVV10": [10.7, 11.0, 11.2], "optB88-vdW": [9.9, 10.3, 10.7], "RPBE": [9.8, 10.3, 10.6], "range": [0.9, 0.7, 0.6], "range_without_RPBE": [0.8, 0.7, 0.5]}}}, "in_rev-vdW-DF2": {"apart": {"HCO*": "C to 2 Al; O to 2 Al", "CO*": "C to 1 Al", "H*": "H to 1 Al"}, "along_the_path": {"before": {"eV_against_the_top_on_the_structures_mesh": -0.03, "parting_C1–H2_Å": 1.33, "bonded": "C to 1 Al; H to 1 Al"}, "top": {"eV_against_the_top_on_the_structures_mesh": 0.0, "parting_C1–H2_Å": 1.69, "bonded": "C to 1 Al; H to 1 Al"}, "after": {"eV_against_the_top_on_the_structures_mesh": -0.21, "parting_C1–H2_Å": 3.01, "bonded": "C to 1 Al; H to 1 Al"}}, "at_the_top": {"bonds_to_the_slab_Å": {"C1–Al(s)": [2.09], "H2–Al(s)": [1.73]}, "own_bonds_Å": {"C1–O3": 1.16}, "bader_charge_e": -1.0, "bader_charges_e": {"C1": 0.65, "H2": -0.54, "O3": -1.11}, "work_function_eV": {"clean": 3.36, "with_it": 3.9}, "largest_move_of_a_slab_atom_Å": 0.17, "wavenumbers_cm-1": "266i 35 131 290 325 446 579 1386 1907", "structure_Å": "C1 0.00 0.00 2.12; H2 0.92 1.38 1.78; O3 -0.10 -0.16 3.26; Al(s) -0.36 -0.54 0.13; Al(s) 1.26 1.89 0.17"}}, "run_times": ["a search for a fragment's poses with the learned potential PET-MAD (87 atoms): 88 s on 16 vCPUs (AMD EPYC).", "a search for a step's saddles with the learned potential PET-MAD (87 atoms): 862 s on 16 vCPUs (AMD EPYC).", "rev-vdW-DF2 search for a saddle and its ends in our DFT code, with the learned potential PET-MAD choosing the steps (87 atoms): 547 s on 16 vCPUs (AMD EPYC).", "rev-vdW-DF2 relaxation of a slab in our DFT code (84 atoms): 28 s on 16 vCPUs (AMD EPYC).", "rev-vdW-DF2 single point on a slab in our DFT code, with a search for lower electronic states, 3 runs (84 to 87 atoms): 19 to 311 s each on 16 vCPUs (AMD EPYC).", "r²SCAN+rVV10 single point on a slab in our DFT code, with a search for lower electronic states, 2 runs (84 to 87 atoms): 89 to 121 s each on 16 vCPUs (AMD EPYC).", "optB88-vdW single point on a slab in our DFT code, with a search for lower electronic states, 2 runs (84 to 87 atoms): 42 to 56 s each on 16 vCPUs (AMD EPYC).", "RPBE single point on a slab in our DFT code, with a search for lower electronic states, 2 runs (84 to 87 atoms): 21 to 28 s each on 16 vCPUs (AMD EPYC).", "searches for saddles and their ends with a learned potential, and not DFT (87 atoms): 35 s on one shared H100.", "rev-vdW-DF2 force constants of an adsorbate by finite differences in our DFT code (87 atoms): 382 s on 16 vCPUs (AMD EPYC)."]}